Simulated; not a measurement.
{"property": "formation energy and charge levels of a defect in a 2D semiconductor or insulator", "host": "monolayer phosphorene (black phosphorus)", "formula": "P", "defect": "an adatom of Re", "symbol": "Re_ad", "series": ["Adatoms on monolayer phosphorene, with what is put in changing", "Monolayers with Re as an adatom, with the host changing"], "method": "Plane-wave PAW DFT in our DFT code, on a free-standing monolayer that repeats only in its plane, with no symmetry and no vibrations. r²SCAN+rVV10 made 103 rough relaxations in a cell of 48 sites at one k-point, from different sites, remade bonds, random moves and net spins, and from the lowest neutral shapes among 120 relaxations in a learned potential. The search had no starts from the learned potential PET-MAD. In 3,051 other cases its starts gave a neutral form over 0.1 eV (4% of a typical gap) below the other first starts' in 1.0%, and such a form of another defect in 2.4%. That test covered only neutral states. r²SCAN+rVV10 relaxed the lowest few at each charge in the main cell of 144 sites at Γ, and HSE06, which has no dispersion here, relaxed the lowest few of those, and each charge's shape at the next. r²SCAN+rVV10 also tried HSE06's lowest. rev-vdW-DF2 relaxed only r²SCAN+rVV10's lowest, or failing that HSE06's. Each of these three functionals has its own lattice, which is held. Forces were brought under 0.025 eV/Å. The charges from −2 to +2 were tried. The screened hybrid is a single point on HSE06's structure. It is r²SCAN with a share of exact exchange that follows the sheet's calculated screening, from 7% at short range to 100% at long range. Spin–orbit coupling is only in the values that name it, which are single points with any moment along the normal. Each listed charge's lowest state in the main cell was tested by our DFT code's search for lower electronic states. A charged cell is corrected to a lone defect by our own form of the dielectric-slab correction (after Komsa and others, Phys. Rev. X 4, 031044), with r²SCAN+rVV10's static polarisabilities and the far atoms' potentials.", "lab_check_and_known_error": "This kind missed its lab check for levels, sites and ionisation energies, and passed it for the type of doping. The levels were measured by tunnelling in Mo and W dichalcogenides on substrates, while these sheets are free, and are themselves uncertain by 0.1 to 0.35 eV. With spin–orbit shifts added, HSE06's one-electron levels missed 21 measured depths by 0.30 eV on average (14% of the gap, against a mark of 10%), mostly by being shallower, and ordered 87% of clearly different pairs rightly. Its charge transition levels missed 12 by 0.29 eV (15%), the screened hybrid's by 0.27 (14%), and both ordered only 55% rightly. HSE06 had the measured type of doping in 24 of 26 cases, and the site, shape or spin in 10 of 14, some of them measured on thicker crystals, and two hosts' ionisation energies missed by 3% on average. Before doubtful measurements were set aside those were 25 of 29, 10 of 15 and, for three hosts, 6%. No formation energy was checked against a measurement. In r²SCAN+rVV10, and mostly in Mo and W dichalcogenides, a cell about twice as large moved formation energies and levels by 0.02 eV on average (under 1% of the mean energy or gap), though a shallow carrier's can move by 0.2. In that functional VASP repeated 49 formation energies to 0.02 eV on average (0.7% of their mean size), and 99 levels to under 0.01 eV (0.3% of the gap). In 59 cases from across this kind, a search with three times the starts found an HSE06 state that was over 0.1 eV lower (4% of a typical gap) at 10 of 195 charges, by up to 0.85 eV, though at none in a Mo or W dichalcogenide.", "definitions": "A defect counts as named while its guests stay near their sites and no other atom leaves its own by most of a bond. Other defects of the same atoms, such as swaps, weren't searched in full. Charge transition levels are thermodynamic, between the lowest shapes and spins found at each charge, and include the weakly screened energy of charging a sheet in vacuum. Of the band gaps, only the screened hybrid's and G₀W₀'s have that energy too, so a level just beyond another method's edge (a negative depth) can be inside a free sheet's gap. The screened hybrid's depths can be a few tenths of an eV too large, as its gap is mostly wider than G₀W₀'s and lacks spin–orbit coupling. A substrate or a dielectric would narrow the gap, and make donors and acceptors shallower. A carrier spreads over the cell if its mean weight on the outer half of the atoms is over 60% of that on all. A charge that is only such a carrier isn't counted, and a method that doesn't hold a charge has no value for its levels. A defect that is positive at mid-gap acts as a donor, and one that is negative as an acceptor, while a neutral one may still be a deep trap. There two charges are given where a level lies within 0.1 eV, and a neutral defect's spread carrier counts as given up. The screening length is 2π times the in-plane polarisability. One-electron levels are Kohn–Sham eigenvalues above that method's valence band, aligned by the far atoms with no charge correction. They're among the ten bands on either side of the last filled one, less those that spread over the cell. Without spin or spin–orbit coupling each holds two electrons. HSE06's solid reservoirs have r²SCAN+rVV10's cells, which are scaled to its own minimum unless they hold layers, chains or molecules. In a limit that is rich in one of the host's elements, the monolayer sets the other's, and no further compound is considered. A method in which the monolayer is unstable against its elements has no such limits. Heights count from the bent sheet, and nearest atoms are in Å from the defect's middle, with z along the normal. Moments are Hirshfeld's. A small v is a vacancy.", "notes": ["HSE06 suits metals poorly, so its formation energies that rest on metallic Re are less sure, though the levels don't rest on that. In HSE06, r²SCAN+rVV10 and rev-vdW-DF2 that metal has a cohesion of about 6.8, 8.0 and 8.1 eV an atom.", "Re_ad(+1) has another spin within 0.05 eV in HSE06, so its spin is undecided.", "At the charge +2, r²SCAN+rVV10 didn't hold a further hole at the defect.", "In r²SCAN+rVV10 the level to the charge -2 lies well inside the conduction band, and isn't listed.", "In the screened hybrid the charge +1 is stable over less than 0.15 eV, which is within the method's error."], "host_values": {"lattice_constants_Å": {"HSE06": [3.284, 4.583], "r²SCAN+rVV10": [3.288, 4.587], "rev-vdW-DF2": [3.309, 4.541]}, "bonds_in_HSE06_Å": {"P–P": [2.2, 2.23]}, "band_gap_eV": {"HSE06": 1.6, "screened hybrid": 2.15, "r²SCAN+rVV10": 1.03, "rev-vdW-DF2": 0.78, "r²SCAN+rVV10 with spin–orbit coupling": 1.03, "G₀W₀ from r²SCAN, on HSE06's structure": 2.18}, "valence_band_from_the_vacuum_eV": {"HSE06": -5.46, "screened hybrid": -5.76, "r²SCAN+rVV10": -5.2, "rev-vdW-DF2": -5.16, "r²SCAN+rVV10 with spin–orbit coupling": -5.2}, "static_screening_length_in_r²SCAN+rVV10_Å": 32.4}, "formation_energy_when_neutral_eV": {"caution": "Some of these results are doubtful; see the notes after them.", "from hcp Re": {"HSE06": 3.16, "r²SCAN+rVV10": 3.25, "rev-vdW-DF2": 3.05}, "notes_on_the_results": {"caution": ["In HSE06 the neutral adatom has moved one of the sheet's atoms 1.3 Å off its site, so this isn't a plain adatom's value."]}}, "energy_released_as_the_free_neutral_atom_joins_the_sheet_eV": {"HSE06": 3.68, "r²SCAN+rVV10": 4.71, "rev-vdW-DF2": 5.03}, "charge_with_the_Fermi_level_at_mid_gap": {"HSE06": "0", "screened hybrid": "0", "r²SCAN+rVV10": "0", "rev-vdW-DF2": "0"}, "charges_stable_within_the_gap": {"HSE06": [0, -1], "screened hybrid": [1, 0, -1]}, "charge_transition_levels": [{"transition": "(+1/0)", "caution": "Some of these results are doubtful; see the notes after them.", "from_the_vacuum_eV": {"HSE06": -5.65, "screened hybrid": -5.67, "r²SCAN+rVV10": -5.57, "rev-vdW-DF2": -5.46, "r²SCAN+rVV10 with spin–orbit coupling": -5.56}, "above_the_valence_band_eV": {"HSE06": -0.19, "screened hybrid": 0.09, "r²SCAN+rVV10": -0.38, "rev-vdW-DF2": -0.31, "r²SCAN+rVV10 with spin–orbit coupling": -0.37}, "below_the_conduction_band_eV": {"HSE06": 1.78, "screened hybrid": 2.06, "r²SCAN+rVV10": 1.41, "rev-vdW-DF2": 1.09, "r²SCAN+rVV10 with spin–orbit coupling": 1.4}, "notes_on_the_results": {"caution": ["In HSE06 the neutral adatom has moved one of the sheet's atoms 1.3 Å off its site, so this isn't a plain adatom's value. At the charge +1 the carrier is lower when spread over the cell in r²SCAN+rVV10, where a higher state that holds it is counted. At the charge +1 the same atoms were 1.6 eV lower as another defect, in r²SCAN+rVV10's rough search, which isn't counted."]}}, {"transition": "(0/-1)", "caution": "Some of these results are doubtful; see the notes after them.", "from_the_vacuum_eV": {"HSE06": -4.25, "screened hybrid": -4.29, "r²SCAN+rVV10": -4.32, "rev-vdW-DF2": -4.41, "r²SCAN+rVV10 with spin–orbit coupling": -4.32}, "above_the_valence_band_eV": {"HSE06": 1.21, "screened hybrid": 1.47, "r²SCAN+rVV10": 0.88, "rev-vdW-DF2": 0.75, "r²SCAN+rVV10 with spin–orbit coupling": 0.88}, "below_the_conduction_band_eV": {"HSE06": 0.39, "screened hybrid": 0.68, "r²SCAN+rVV10": 0.16, "rev-vdW-DF2": 0.04, "r²SCAN+rVV10 with spin–orbit coupling": 0.15}, "notes_on_the_results": {"caution": ["In HSE06 the neutral adatom has moved one of the sheet's atoms 1.3 Å off its site, so this isn't a plain adatom's value. At the charge -1 the same atoms were 1.2 eV lower as another defect, in r²SCAN+rVV10's rough search, which isn't counted."]}}], "agreement_of_the_methods": "HSE06, r²SCAN+rVV10 and rev-vdW-DF2 agree on the sign of the formation energy from the elements, and span 0.20 eV, or 6% of the largest. HSE06, screened hybrid, r²SCAN+rVV10 and rev-vdW-DF2 agree on its charge at mid-gap. From the vacuum, the 4 functionals' (+1/0) levels span 0.21 eV, or 13% of HSE06's gap. From the vacuum, the 4 functionals' (0/-1) levels span 0.16 eV, or 10% of HSE06's gap.", "states": [{"charge": 1, "method": "HSE06", "net_spin_μB": 0, "structure": "One P lies 1.04 Å outwards and 0.66 Å sideways from a site of P, with 1 Re at 2.15 Å and 1 P at 2.21 Å. From it, that site's other neighbours are 2 P at 3.21 Å. One Re lies 0.07 Å outwards and 1.37 Å sideways from a site of P, with 6 P at 2.15, 2.28, 2.35, 2.43, 2.45 and 2.67 Å. The sheet bends by 0.3 Å across the cell.", "Bader_charges_e": ["P -0.06", "Re +0.40"], "one_electron_levels_in_the_gap_eV": {"HSE06": ["0.42: empty, 71% on P, 29% on Re", "1.39: empty, 90% on P, 10% on Re", "1.46: empty, 89% on P, 11% on Re", "1.59: empty, 97% on P"], "r²SCAN+rVV10 with spin–orbit coupling": ["0.04 (×2): empty", "0.92 (×2): empty", "0.99 (×2): empty"]}, "charge_correction_eV": 0.61, "nearest_atoms": ["P 0.79 0.16 2.10", "Re -0.94 -0.50 1.00", "P 0.18 -0.44 -0.99", "P 2.02 1.89 1.46", "P -1.52 -2.77 0.80", "P -1.69 1.81 0.92", "P -3.20 0.34 0.56", "P -1.50 -1.82 -1.25", "P 3.57 0.35 1.22", "P 1.75 2.50 -0.69", "P 1.86 -2.75 0.96"], "next_states_found": [{"higher_by_eV": {"HSE06": 0.02}, "net_spin_μB": 2, "structure": "One P lies 1.15 Å outwards and 0.71 Å sideways from a site of P, with 1 Re at 2.17 Å and 1 P at 2.22 Å. From it, that site's other neighbours are 2 P at 3.30 and 3.35 Å. One Re lies 0.15 Å outwards and 1.31 Å sideways from a site of P, with 6 P at 2.17, 2.32, 2.35, 2.45, 2.47 and 2.90 Å. The sheet bends by 0.4 Å across the cell."}]}, {"charge": 0, "method": "HSE06", "net_spin_μB": 1, "structure": "One P lies 1.19 Å outwards and 0.63 Å sideways from a site of P, with 1 Re at 2.16 Å and 1 P at 2.24 Å. From it, that site's other neighbours are 2 P at 3.23 and 3.32 Å. One Re lies 0.16 Å outwards and 1.36 Å sideways from a site of P, with 6 P at 2.16, 2.31, 2.37, 2.40, 2.44 and 2.83 Å. The sheet bends by 0.3 Å across the cell.", "largest_moments_μB": ["Re 0.56", "P 0.10", "P 0.05"], "Bader_charges_e": ["P -0.08", "Re +0.40"], "one_electron_levels_in_the_gap_eV": {"HSE06": ["1.10: down, empty, 69% on P, 31% on Re"], "r²SCAN+rVV10 with spin–orbit coupling": ["0.05: filled", "0.55: empty"]}, "nearest_atoms": ["P 0.77 0.15 2.27", "Re -0.94 -0.47 1.10", "P 0.16 -0.50 -0.93", "P 1.99 1.87 1.49", "P -1.60 1.82 0.83", "P -1.45 -2.77 0.83", "P -3.17 0.37 0.59", "P -1.49 -1.91 -1.27", "P 3.54 0.34 1.23", "P 1.76 2.49 -0.68", "P 1.85 -2.81 1.00"]}, {"charge": -1, "method": "HSE06", "net_spin_μB": 0, "structure": "One P lies 1.17 Å outwards and 0.60 Å sideways from a site of P, with 1 Re at 2.18 Å and 1 P at 2.29 Å. From it, that site's other neighbours are 2 P at 3.17 and 3.29 Å. One Re lies 0.16 Å beyond the sheet's outer plane of atoms, in a hollow, with 6 P at 2.18, 2.30, 2.33, 2.38, 2.42 and 2.77 Å. The sheet bends by 0.3 Å across the cell.", "Bader_charges_e": ["P -0.10", "Re +0.33"], "one_electron_levels_in_the_gap_eV": {"HSE06": ["0.14: filled, 93% on P, 7% on Re", "0.32: filled, 65% on P, 35% on Re", "0.62: filled, 73% on P, 27% on Re"], "r²SCAN+rVV10 with spin–orbit coupling": ["0.27 (×2): filled", "0.52 (×2): filled"]}, "charge_correction_eV": 0.61, "nearest_atoms": ["P 0.77 0.13 2.23", "Re -0.98 -0.49 1.09", "P 0.16 -0.48 -0.94", "P -1.46 1.86 0.78", "P 1.95 1.92 1.46", "P -1.38 -2.75 0.92", "P -3.08 0.47 0.53", "P -1.47 -1.92 -1.23", "P 3.53 0.42 1.23", "P 1.82 2.59 -0.71", "P 1.84 -2.78 1.01", "P -3.17 -0.48 -1.47"]}], "lowest_neutral_shapes_of_the_search": [{"method": "r²SCAN+rVV10, roughly, in the small cell", "above_the_lowest_eV": 0.0, "net_spin_μB": 1, "structure": "One P lies 1.15 Å outwards and 0.62 Å sideways from a site of P, with 1 Re at 2.17 Å and 1 P at 2.25 Å. From it, that site's other neighbours are 2 P at 3.20 and 3.35 Å. One Re lies 0.10 Å outwards and 1.37 Å sideways from a site of P, with 6 P at 2.17, 2.31, 2.36, 2.41 (×2) and 2.78 Å. The sheet bends by 0.3 Å across the cell."}, {"method": "r²SCAN+rVV10, roughly, in the small cell", "above_the_lowest_eV": 0.79, "net_spin_μB": 1, "structure": "One Re lies 1.02 Å beyond the sheet's outer plane of atoms, in a hollow, with 4 P at 2.17, 2.25, 2.34 and 2.39 Å. Of the host's atoms, these have drawn apart: P–P from 2.21 to 3.09 Å. The sheet bends by 0.3 Å across the cell."}, {"method": "r²SCAN+rVV10, roughly, in the small cell", "above_the_lowest_eV": 0.96, "net_spin_μB": 1, "structure": "One Re lies 1.27 Å beyond the sheet's outer plane of atoms, in a hollow, with 3 P at 2.22 and 2.24 (×2) Å. The sheet bends by 0.2 Å across the cell."}, {"method": "r²SCAN+rVV10, roughly, in the small cell", "above_the_lowest_eV": 1.44, "net_spin_μB": 3, "structure": "One Re lies 1.22 Å beyond the sheet's outer plane of atoms, in a hollow, with 4 P at 2.26 (×3) and 2.66 Å. The sheet bends by 0.2 Å across the cell."}], "run_times": ["r²SCAN+rVV10 single point in our DFT code (48 atoms): 12 s on 4 vCPUs (AMD EPYC).", "r²SCAN+rVV10 rough relaxations of the search, up to eight in turn, in our DFT code, 16 runs (49 atoms): 145 to 3,683 s each on 4 vCPUs (AMD EPYC 9755).", "relaxations with a learned potential, and not DFT (49 atoms): 6 s on one shared H100.", "r²SCAN+rVV10 single point in our DFT code, 5 runs (144 to 145 atoms): 32 to 168 s each on 16 vCPUs (AMD EPYC, AMD EPYC 9755, Intel Xeon 6975P-C).", "r²SCAN+rVV10 relaxation in our DFT code, 8 runs (145 atoms): 208 to 540 s each on 16 vCPUs (AMD EPYC 9755).", "HSE06 single point in our DFT code (144 atoms): 13 s on one H200.", "HSE06 relaxation in our DFT code, 5 runs (145 atoms): 15 to 23 s each on one H100.", "HSE06 search for a lower electronic state in our DFT code, 3 runs (145 atoms): 35 to 60 s each on one H100.", "r²SCAN+rVV10 search for a lower electronic state in our DFT code, 3 runs (145 atoms): 384 to 1,077 s each on 16 vCPUs (AMD EPYC 9755).", "screened hybrid single point in our DFT code (144 atoms): 35 s on one H200.", "screened hybrid single point with a search for a lower electronic state in our DFT code, 3 runs (145 atoms): 44 to 112 s each on one H100.", "rev-vdW-DF2 single point in our DFT code (144 atoms): 20 s on 16 vCPUs (AMD EPYC).", "rev-vdW-DF2 relaxation with a search for a lower electronic state in our DFT code, 3 runs (145 atoms): 141 to 354 s each on 16 vCPUs (AMD EPYC 9755).", "r²SCAN+rVV10 spin–orbit single point in our DFT code (144 atoms): 10 s on one H100.", "r²SCAN+rVV10 spin–orbit single point with a search for a lower electronic state in our DFT code, 3 runs (145 atoms): 17 to 27 s each on one H100."]}